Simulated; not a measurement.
{"formula": "KMnSbI6", "space_group": "P312", "property": "magnetocrystalline anisotropy and orbital moments", "method": {"name": "r²SCAN with spin–orbit coupling, in the projected form, by second variation", "program": "dft", "known_error": "On insulators with first-row d³ or high-spin d⁵ ions in our tests, it missed the measured anisotropy by up to 0.35 meV per magnetic atom. On eight of those in the DFT code, second variation missed by up to 0.13 meV, which was half of that crystal's measured value, and gave the wrong sign for one with a tiny anisotropy. r²SCAN has no unique form for spins that can tilt. On 60 random magnets with small cells, in the DFT code but with older PAW data and coarser k-meshes, the spin–orbit part in its multicollinear form, which we trust less, differed from the projected form's by a median of 21%, and had the other sign for 6. In the projected form, second variation came within 10% of self-consistent runs for 56 of the 58 of those that had both."}, "notes": ["These values belong to the calculated collinear order, which may well not be the real one, and another order would have others.", "Spin–orbit coupling is added to the collinear state by second variation. In r²SCAN the spin moments within atomic spheres are Mn ±4.56 μB. This calculation leaves out the U, so its moments and gap differ from the ground state's. Without spin–orbit coupling, and on a rough k-mesh, the gap is about 2.7 eV.", "The anisotropy is for 0 K, and includes the dipolar energy. We haven't tested the orbital moments against measurements.", "The remaining notes are on the crystal's structure and ground state.", "In our tests on five chlorides and bromides, the gap in r²SCAN with a U was up to 1.5 eV too narrow.", "With spin–orbit coupling a gap in r²SCAN+U+rVV10 is usually too narrow, so it needn't be nearer the real one than the gap without.", "r²SCAN+U+rVV10 can choose the wrong magnetic order, or give one to a crystal that really has none."], "caution": "The crystal's structure or ground state is in some doubt; see the notes after the results.", "structure": {"cell": {"a": 7.625, "c": 7.42}, "sites": [["K", "1a", 0, 0, 0], ["Mn", "1d", "1/3", "2/3", 0.5], ["Sb", "1f", "2/3", "1/3", 0.5], ["I", "6l", 0.0114, 0.3729, 0.7316]], "relaxed_in": "r²SCAN+U+rVV10 (U = 1.7 eV on Mn)", "starting_structure": "a calculated one from the Alexandria database"}, "values": {"anisotropy_constant_MJ_per_m3": 0.02, "anisotropy_energy_meV_per_magnetic_atom": 0.046, "easy_axis": "[0 1 0.12]", "hard_axis": "[0 −0.12 1]", "direction_is_clear_of_the_known_error": false, "orbital_moments_μB": {"spins along [0 1 0.12]": {"Mn": 0.028}, "spins along [210]": {"Mn": 0.028}}}, "ground_state": {"method": "r²SCAN+U+rVV10", "program": "dft", "energy_above_hull_meV_per_atom": 37, "magnetic_order": "antiferromagnetic"}, "notes_on_the_results": {"notes": ["In the calculated order, spins are opposed in all of the Mn–Mn pairs at 7.42 Å and in 2/3 at 7.63 Å. The real crystal's pattern can be another.", "The easiest direction comes out as [0 1 0.12]. Spins along [210] cost 0.046 meV per magnetic atom more, and along [0 −0.12 1], the hardest, 0.069. The barrier between the first two is K = 0.0198 MJ/m³, to within about 0.0001 from the k-points and their smearing. K is less than semilocal functionals usually miss by in an insulator, so which direction is easier isn't settled. The order has less symmetry than the crystal, and this is for the domain whose spins are reversed by the shortest step along [110] and kept by that along b.", "In meV per magnetic atom, the energy along [210] less that along [0 1 0.12] is made of +0.0357 from spin–orbit coupling in second variation and +0.0106 from the dipolar fields between the atoms (without a sample's shape). Half the change in each element's spin–orbit energy is K +0.0001, Mn +0.0001, Sb +0.0167, I +0.0219. That splits what two elements cause together equally between them, and would add up to the first part if second order were exact.", "Orbital moments are means over a site's atoms, projected on orthogonalised (Löwdin) atomic orbitals, in second variation, and positive where parallel to the atom's spin.", "The dipolar part is summed over the spin density of the run without spin–orbit coupling. It leaves out each atom's field on itself, taking an atom to be all the points that lie nearest to it.", "In its projected form, r²SCAN sees the spin density only along the direction that is being tested, so a tilt of the spins away from that direction has no exchange field.", "The finest k-mesh has 144 points, with a smearing of 0.05 eV. The directions are compared by their free energies at that smearing. The PAW data and the cutoff, of 528 eV, are the defaults of the DFT code.", "The remaining notes are on the crystal's structure and ground state.", "The spins lie 7.4 Å or more apart and hardly couple, so they would be paramagnetic at all but the lowest temperatures.", "The ground state's band edges weren't searched for again with spin–orbit coupling, so its gap with that may be too wide."]}, "run_times": {"this_property": ["r²SCAN single point (18 atoms, 18 k-points, spin-polarised): 28 s on 8 vCPUs (Intel Xeon).", "NumPy and SciPy, dipolar sum over the spin density: 15 s on 8 vCPUs (Intel Xeon).", "r²SCAN single point with force-theorem magnetic anisotropy, continued from the converged state, 2 runs (18 atoms, 18 k-points, spin-polarised): 2.3 min and 6.2 min (144-point k-mesh for the non-self-consistent bands) on 8 vCPUs (Intel Xeon).", "Together these used 74 vCPU-minutes."]}}